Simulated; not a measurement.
{"property": "hyperfine couplings of a paramagnetic defect, as ESR and ENDOR would see them", "host": "α-quartz SiO₂", "formula": "SiO2", "defect": "an interstitial Na", "symbol": "Na_i", "charge": 0, "spin_S": "1/2", "method": "Every coupling is calculated by DFT, and not measured, in the plane-wave PAW program VASP 6.6.1 (a patched build), with the tensors as in Szász, Hornos, Marsman and Gali (Phys. Rev. B 88, 075202). Each is under its method's name: the screened hybrid HSE06; DD-PBE0, an unscreened hybrid with a share of 1/ε∞ = 0.417 of exact exchange (with ε∞ from r²SCAN in our DFT code); the meta-GGA r²SCAN; or the GGA PBEsol. With less exact exchange a trapped carrier tends to spread further. The cell has 144 sites, on r²SCAN's lattice from our DFT code, with the Γ point alone, a cutoff of 400 eV and the PAW files Na_pv, O and Si_GW. The starting structure and the spin came from an earlier search over sites, shapes and spins, in r²SCAN and HSE06 in our DFT code. HSE06 relaxed it at that spin, aiming at forces under 0.05 eV/Å. Each method was then made self-consistent at that one structure and spin, from HSE06's orbitals. The contact term includes VASP's perturbative term for the core's polarisation at O, which VASP finds with a GGA's potential in every method. It leaves out the frozen core's polarisation at Na and Si. The calculation is scalar-relativistic, with no spin–orbit coupling, and so has no g shift and no orbital term. It has no vibrations either. Nuclear spins, moments and abundances are from EasySpin's table, after Stone (IAEA INDC(NDS)-0658 and 0650).", "lab_check": "For nuclei other than transition-metal guests' own, the method passed its check against 73 measured couplings of 45 centres: HSE06's median error in a coupling's size was 7%, with 65 within 30%. DD-PBE0's was 7%, r²SCAN's 10% and PBEsol's 19%. HSE06's median error in 16 measured quadrupole couplings' sizes was 8%, and 58 of 71 centres had the point group of their source's model. Signs weren't checked, and many of the measured values were read from abstracts or from others' tables. Another 8 measured centres have no finished calculation.", "known_error": "In tests in HSE06 on a few centres, the largest coupling of the atom with the most spin changed by up to 7% in a cell twice as large (5 centres, in SiC, AlN, Si₃N₄ and HfO₂), by up to 3% with a higher cutoff and finer grids (9 centres), and by under 1% when relaxed further (10). In the first two of those tests, weaker couplings changed by up to 11% and 6%. All of those were at the Γ point. For five more centres in smaller cells of InGaZnO₄, In₂O₃ and ZnO, three of them at a mean-value point, the higher cutoff and finer grids changed none by over 4%. In narrower gaps the spin reaches further, and the errors are larger: for Se⁺ in Si, in PBEsol, 512 sites on a mesh changed the nearest Si's coupling by about 20%, and a weaker one by over a factor of two. Each PAW file was tested on a few small radicals or free ions, against all-electron X2C in PySCF in the same functional, with the coupling's operator by our own code. Each isotope below has VASP's error in a for the worst test with s-like spin, and for the worst with pure p or d spin, whose a comes from polarisation alone, where there was such a test. Those errors are percentages of the all-electron HSE06 value, and a positive one lies on the side away from zero. With p or d spin, much of r²SCAN's and PBEsol's difference from HSE06 in a is this error in the core's treatment, so b and the atoms' spins compare the functionals more fairly. The field gradients weren't tested in that way. Quadrupole couplings of B, Zn, Ga, Ge and In may be somewhat off. Searching 61 defects again, with three times the random moves, found a lower state at 7 of their 183 stable charges (4%).", "definitions": "Couplings are for H = S·A·I, with the state's whole spin S, and include the sign of the isotope's magnetic moment. The isotropic part a is the contact term. The axial part b is half of the dipolar principal value of largest size, so an axial tensor has a + 2b along its axis and a − b across it. At g = 2, 28.0 MHz splits a line by 1 mT. Vzz is the electric field gradient's principal value of largest size, and η is |Vxx − Vyy|/|Vzz|. In the methods other than HSE06, b and Vzz are from the principal values whose axes lie nearest to HSE06's. An atom's spin is the net spin, in electrons, of all the space that is nearer to it than to any other atom, so a vacancy's is shared among its neighbours. The parts by angular momentum are those within its PAW sphere, which misses much of a diffuse orbital and can take in some of a neighbour's. Places are in Å from the defect's middle. They and the axes are in the Cartesian frame of the primitive cell below. A small v is a vacancy.", "notes": ["In the search this charge was never the lowest, at any Fermi level in the gap, so it would be seen only out of equilibrium, as after light or irradiation."], "structure_in_HSE06": {"in_words": "One Na lies between the sites, with 6 O at 2.18 to 2.42 Å and 2 Si at 2.71 to 2.75 Å.", "atoms_as_element_x_y_z_spin": ["Na 0.00 0.00 0.00 0.00", "O 1.35 1.55 -0.74 0.02", "O -0.27 -1.83 1.24 0.00", "O -2.15 -0.63 -0.08 0.00", "Si 2.35 0.27 -1.32 0.57"]}, "spin_on_all_atoms_by_element": {"HSE06": {"Na": 0.0, "O": 0.41, "Si": 0.59}, "DD-PBE0": {"Na": 0.0, "O": 0.4, "Si": 0.6}, "r²SCAN": {"Na": 0.0, "O": 0.41, "Si": 0.58}, "PBEsol": {"Na": 0.01, "O": 0.44, "Si": 0.55}}, "isotopes": {"²³Na": {"I": "3/2", "γ/2π_MHz/T": 11.269, "Q_barn": 0.104, "natural_abundance_percent": 100.0, "tests_on_radicals": {"with s-like spin": {"all_electron_a_in_HSE06_MHz": 877, "VASP's_error_percent": {"HSE06": -3, "r²SCAN": -13, "PBEsol": -3}}}}, "²⁹Si": {"I": "1/2", "γ/2π_MHz/T": -8.465, "natural_abundance_percent": 4.6832, "tests_on_radicals": {"with s-like spin": {"all_electron_a_in_HSE06_MHz": -416, "VASP's_error_percent": {"HSE06": 1, "r²SCAN": -5, "PBEsol": 2}}, "with pure p spin": {"all_electron_a_in_HSE06_MHz": -145, "VASP's_error_percent": {"HSE06": 3, "r²SCAN": -15, "PBEsol": 8}}, "VASP's_error_in_b_in_HSE06_percent": -1}}, "¹⁷O": {"I": "5/2", "γ/2π_MHz/T": -5.774, "Q_barn": -0.0256, "natural_abundance_percent": 0.038, "tests_on_radicals": {"with s-like spin": {"all_electron_a_in_HSE06_MHz": -275, "VASP's_error_percent": {"HSE06": 3, "r²SCAN": 15, "PBEsol": 6}}, "with pure p spin": {"all_electron_a_in_HSE06_MHz": -58.8, "VASP's_error_percent": {"HSE06": 5, "r²SCAN": 69, "PBEsol": 19}}, "VASP's_error_in_b_in_HSE06_percent": 2}}}, "about_the_shells": "No symmetry was imposed on the runs. The approximate point group has those of the crystal's operations that keep the nearby atoms within 0.07 Å (0.2 Å in a flexible network, if its bonds match), and the main spins and their couplings within 15%, in HSE06 or on a mesh if one was run. Spins and tensors are averaged over it, since the supercell and its k-point often have less symmetry than the defect. Where they split like nuclei by more than that, the group found is too low. A shell is the nuclei of one element that lie about as far from the defect's middle and whose principal values match within about 5% of the largest, by symmetry or by chance. Its values are their mean, and its place, neighbours and axis are those of one of them. Only the defect's own atoms, those with the most spin and the most strongly coupled are given, and none that lies nearly as close to the defect's image in the next cell. The values are for one frozen structure, whose spin can be gathered on fewer atoms than ESR finds. A real centre that hops or tunnels between like distortions shows their average, and one on another of the host's sites may differ.", "approximate_point_group": "C1", "shells": [{"nucleus": "²³Na", "count": 1, "role": "the defect's own", "place_Å": "0.00 0.00 0.00", "from_the_nearest_atom_with_the_most_spin_Å": 2.71, "neighbours": "6 O at 2.18 to 2.42 Å", "spin_on_each_atom": {"HSE06": 0.003, "DD-PBE0": 0.002, "r²SCAN": 0.004, "PBEsol": 0.005}, "spin_in_its_sphere_in_HSE06": {"s": 0.001}, "isotropic_a_MHz": {"HSE06": 7.39, "DD-PBE0": 5.57, "r²SCAN": 8.66, "PBEsol": 12.8}, "axial_b_MHz": {"HSE06": 0.46, "DD-PBE0": 0.46, "r²SCAN": 0.44, "PBEsol": 0.44}, "principal_values_in_HSE06_MHz": [8.31, 6.98, 6.89], "axis_of_b_in_HSE06": "0.96 0.03 -0.29", "quadrupole_coupling_eQVzz/h_MHz": {"HSE06": -4.12, "DD-PBE0": -4.04, "r²SCAN": -3.95, "PBEsol": -3.8}, "η_in_HSE06": 0.39}, {"nucleus": "²⁹Si", "count": 1, "role": "the one with the most spin in HSE06", "place_Å": "2.35 0.27 -1.32", "neighbours": "4 O at 1.69 to 1.76 Å", "spin_on_each_atom": {"HSE06": 0.575, "DD-PBE0": 0.589, "r²SCAN": 0.568, "PBEsol": 0.527}, "spin_in_its_sphere_in_HSE06": {"s": 0.121, "p": 0.118, "d": 0.028}, "isotropic_a_MHz": {"HSE06": -1149, "DD-PBE0": -1173, "r²SCAN": -1132, "PBEsol": -1062}, "axial_b_MHz": {"HSE06": -42.6, "DD-PBE0": -44.8, "r²SCAN": -42.0, "PBEsol": -37.1}, "principal_values_in_HSE06_MHz": [-1235, -1112, -1102], "axis_of_b_in_HSE06": "0.99 -0.12 0.11"}, {"nucleus": "¹⁷O", "count": 1, "place_Å": "2.69 0.93 -2.84", "from_the_nearest_atom_with_the_most_spin_Å": 1.69, "neighbours": "2 Si at 1.59 to 1.69 Å", "spin_on_each_atom": {"HSE06": 0.117, "DD-PBE0": 0.117, "r²SCAN": 0.116, "PBEsol": 0.115}, "spin_in_its_sphere_in_HSE06": {"s": 0.014, "p": 0.073}, "isotropic_a_MHz": {"HSE06": -133, "DD-PBE0": -135, "r²SCAN": -137, "PBEsol": -128}, "core's_part_of_a_in_HSE06_MHz": 11.0, "axial_b_MHz": {"HSE06": -16.4, "DD-PBE0": -16.7, "r²SCAN": -16.7, "PBEsol": -15.3}, "principal_values_in_HSE06_MHz": [-166, -117, -115], "axis_of_b_in_HSE06": "0.46 -0.34 0.82", "quadrupole_coupling_eQVzz/h_MHz": {"HSE06": -4.29, "DD-PBE0": -4.37, "r²SCAN": -4.07, "PBEsol": -4.07}, "η_in_HSE06": 0.63}, {"nucleus": "¹⁷O", "count": 1, "place_Å": "2.35 -0.51 0.25", "from_the_nearest_atom_with_the_most_spin_Å": 1.76, "neighbours": "2 Si at 1.60 to 1.76 Å and 1 Na at 2.42 Å", "spin_on_each_atom": {"HSE06": 0.132, "DD-PBE0": 0.132, "r²SCAN": 0.131, "PBEsol": 0.128}, "spin_in_its_sphere_in_HSE06": {"s": 0.014, "p": 0.082}, "isotropic_a_MHz": {"HSE06": -127, "DD-PBE0": -130, "r²SCAN": -132, "PBEsol": -123}, "core's_part_of_a_in_HSE06_MHz": 12.9, "axial_b_MHz": {"HSE06": -18.5, "DD-PBE0": -18.8, "r²SCAN": -18.6, "PBEsol": -17.0}, "principal_values_in_HSE06_MHz": [-164, -109, -107], "axis_of_b_in_HSE06": "-0.59 -0.31 0.75", "quadrupole_coupling_eQVzz/h_MHz": {"HSE06": -4.08, "DD-PBE0": -4.17, "r²SCAN": -3.82, "PBEsol": -3.83}, "η_in_HSE06": 0.76}, {"nucleus": "¹⁷O", "count": 1, "place_Å": "1.35 1.55 -0.74", "from_the_nearest_atom_with_the_most_spin_Å": 1.72, "neighbours": "2 Si at 1.60 to 1.72 Å and 1 Na at 2.18 Å", "spin_on_each_atom": {"HSE06": 0.022, "DD-PBE0": 0.021, "r²SCAN": 0.021, "PBEsol": 0.023}, "spin_in_its_sphere_in_HSE06": {"s": 0.003, "p": 0.01}, "isotropic_a_MHz": {"HSE06": -30.8, "DD-PBE0": -28.5, "r²SCAN": -32.4, "PBEsol": -36.3}, "core's_part_of_a_in_HSE06_MHz": 1.21, "axial_b_MHz": {"HSE06": -2.51, "DD-PBE0": -2.57, "r²SCAN": -2.45, "PBEsol": -2.3}, "principal_values_in_HSE06_MHz": [-35.9, -28.4, -28.2], "axis_of_b_in_HSE06": "0.95 -0.32 -0.05", "quadrupole_coupling_eQVzz/h_MHz": {"HSE06": -5.81, "DD-PBE0": -5.89, "r²SCAN": -5.61, "PBEsol": -5.53}, "η_in_HSE06": 0.29}, {"nucleus": "¹⁷O", "count": 1, "place_Å": "1.13 -0.78 -1.90", "from_the_nearest_atom_with_the_most_spin_Å": 1.71, "neighbours": "2 Si at 1.60 to 1.71 Å and 1 Na at 2.34 Å", "spin_on_each_atom": {"HSE06": 0.021, "DD-PBE0": 0.02, "r²SCAN": 0.02, "PBEsol": 0.022}, "spin_in_its_sphere_in_HSE06": {"s": 0.003, "p": 0.01}, "isotropic_a_MHz": {"HSE06": -24.0, "DD-PBE0": -21.9, "r²SCAN": -25.4, "PBEsol": -28.8}, "core's_part_of_a_in_HSE06_MHz": 1.48, "axial_b_MHz": {"HSE06": -2.67, "DD-PBE0": -2.69, "r²SCAN": -2.64, "PBEsol": -2.51}, "principal_values_in_HSE06_MHz": [-29.3, -21.4, -21.2], "axis_of_b_in_HSE06": "0.98 0.09 0.15", "quadrupole_coupling_eQVzz/h_MHz": {"HSE06": -5.36, "DD-PBE0": -5.44, "r²SCAN": -5.12, "PBEsol": -5.1}, "η_in_HSE06": 0.64}, {"nucleus": "¹⁷O", "count": 1, "place_Å": "5.86 1.33 -0.62", "from_the_nearest_atom_with_the_most_spin_Å": 3.73, "neighbours": "2 Si at 1.60 to 1.61 Å", "spin_on_each_atom": {"HSE06": 0.027, "DD-PBE0": 0.027, "r²SCAN": 0.027, "PBEsol": 0.028}, "spin_in_its_sphere_in_HSE06": {"s": 0.001, "p": 0.004}, "isotropic_a_MHz": {"HSE06": -11.0, "DD-PBE0": -10.2, "r²SCAN": -13.5, "PBEsol": -14.1}, "core's_part_of_a_in_HSE06_MHz": 0.43, "axial_b_MHz": {"HSE06": -1.0, "DD-PBE0": -1.03, "r²SCAN": -1.14, "PBEsol": -0.83}, "principal_values_in_HSE06_MHz": [-13.0, -10.0, -9.98], "axis_of_b_in_HSE06": "0.94 0.31 0.17", "quadrupole_coupling_eQVzz/h_MHz": {"HSE06": -5.53, "DD-PBE0": -5.63, "r²SCAN": -5.27, "PBEsol": -5.25}, "η_in_HSE06": 0.15}, {"nucleus": "¹⁷O", "count": 1, "place_Å": "5.84 -0.89 -2.01", "from_the_nearest_atom_with_the_most_spin_Å": 3.75, "neighbours": "2 Si at 1.60 to 1.61 Å", "spin_on_each_atom": {"HSE06": 0.026, "DD-PBE0": 0.026, "r²SCAN": 0.026, "PBEsol": 0.027}, "spin_in_its_sphere_in_HSE06": {"s": 0.001, "p": 0.004}, "isotropic_a_MHz": {"HSE06": -11.0, "DD-PBE0": -10.2, "r²SCAN": -13.4, "PBEsol": -14.0}, "core's_part_of_a_in_HSE06_MHz": 0.41, "axial_b_MHz": {"HSE06": -0.98, "DD-PBE0": -1.0, "r²SCAN": -1.07, "PBEsol": -0.81}, "principal_values_in_HSE06_MHz": [-13.0, -10.1, -10.0], "axis_of_b_in_HSE06": "0.93 -0.26 -0.26", "quadrupole_coupling_eQVzz/h_MHz": {"HSE06": -5.47, "DD-PBE0": -5.57, "r²SCAN": -5.22, "PBEsol": -5.19}, "η_in_HSE06": 0.16}], "agreement_between_methods": {"about": "Each is against HSE06. The overlap is 1 − Σ|s − s′|/Σ(|s| + |s′|) over all atoms, and is 1 where their spins are the same. The counts and the mean are over the shells above that have a principal value of 5 MHz or more in HSE06, and the mean is of the changes' sizes, in the principal value whose axis lies nearest to that of HSE06's largest.", "DD-PBE0": {"overlap_of_the_atoms'_spins": 0.98, "shells_with_the_same_sign_of_a": "8 of 8", "same_strongest_shell": true, "mean_change_in_the_largest_principal_value_percent": 7}, "r²SCAN": {"overlap_of_the_atoms'_spins": 0.99, "shells_with_the_same_sign_of_a": "8 of 8", "same_strongest_shell": true, "mean_change_in_the_largest_principal_value_percent": 9}, "PBEsol": {"overlap_of_the_atoms'_spins": 0.95, "shells_with_the_same_sign_of_a": "8 of 8", "same_strongest_shell": true, "mean_change_in_the_largest_principal_value_percent": 19}}, "host_crystal": {"space_group": "P3_221", "primitive_cell_Å": ["4.9192 0.0000 0.0000", "-2.4596 4.2602 0.0000", "0.0000 0.0000 5.4160"], "supercell_matrix": [[-2, 1, 0], [-2, -3, 0], [2, 1, 2]], "nearest_image_Å": 13}, "run_times": ["a rough start in PBEsol or PBEsol+U, an HSE06 relaxation, and the couplings in HSE06 and then in the three other methods, in VASP (145 atoms): 3,497 s on 16 vCPUs (AMD EPYC)."]}